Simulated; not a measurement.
{"formula": "Sn2Ta2O7", "space_group": "Fd-3m", "property": "relaxed structure and ground state", "method": {"name": "AM05", "program": "VASP 6.6.1", "in_general": "The crystal is relaxed with density functional theory in VASP, a plane-wave PAW code, using AM05, a GGA functional, with spin. DFT starts from a learned potential's guess (PET-MAD or PET-OMat) where that lies near the starting structure, and from the starting structure too where the guess goes far. A few collinear magnetic orders are tried wherever a moment survives, and the relaxation keeps the starting symmetry unless such an order lowers it. All this is at 0 K, for perfectly ordered crystals, without zero-point energy, spin–orbit coupling, a Hubbard U or long-range dispersion forces. VASP gives the energies, forces and stresses, and our own optimiser moves the atoms and the cell, with the stress corrected for the finite cutoff."}, "values": {"volume_Å3_per_atom": 13.6, "density_g_per_cm3": 7.9, "band_gap_eV": 1.49, "least_direct_gap_eV": 1.62, "magnetic_order": "none"}, "structure": {"origin_choice": 2, "cell": {"a": 10.616}, "sites": [["Sn", "16c", 0, 0, 0], ["Ta", "16d", 0.5, 0.5, 0.5], ["O", "8a", 0.125, 0.125, 0.125], ["O", "48f", 0.4374, 0.125, 0.125]], "relaxed_in": "AM05", "starting_structure": "a calculated one from the Materials Project", "before_relaxation": {"space_group": "Fd-3m", "origin_choice": 2, "cell": {"a": 10.729}, "sites": [["Sn", "16c", 0, 0, 0], ["Ta", "16d", 0.5, 0.5, 0.5], ["O", "8a", 0.125, 0.125, 0.125], ["O", "48f", 0.438, 0.125, 0.125]]}}, "notes_on_the_results": {"notes": ["Relaxed Sn₂Ta₂O₇: space group Fd-3m, 22 atoms in the primitive cell, 13.60 Å³ per atom, 7.90 g/cm³", "Neighbours: Sn has 8 O (2 at 2.30 and 6 at 2.74 Å, the nearest two 180° apart). Ta has 6 O at 1.99 Å [TaO₆ octahedron]. O1 has 4 Sn at 2.30 Å. O2 has 2 Ta at 1.99 Å (141° apart) and 2 Sn at 2.74 Å. The shortest Sn–Sn distance is 3.75 Å, Sn–Ta 3.75 Å and Ta–Ta 3.75 Å.", "Elemental O couldn't be calculated in AM05, so there is no formation energy.", "Magnetism: no moments survive from a start with parallel spins.", "Band gap (AM05): 1.49 eV, indirect, from L to Γ. The least direct gap is 1.62 eV, at L."]}, "run_times": {"this_calculation": ["VASP, AM05 single point, 2 runs (22 atoms): 3.6 min (16 k-points, spin-polarised, light settings) and 5.1 min (4×4×4 k-mesh) on 32 vCPUs (Intel Xeon).", "The learned potential PET-OMat, finite-difference Hessian to precondition DFT's relaxation (22 atoms): 12 s on 4 vCPUs (Intel Xeon).", "VASP, AM05 relaxation (22 atoms, 16 k-points, 4 steps): 93 s on 32 vCPUs (Intel Xeon).", "VASP, AM05 single point with band energies (22 atoms, 3×3×3 k-mesh, bands at 34 k-points): 4.4 min on 32 vCPUs (Intel Xeon).", "Together these used 7.9 vCPU-hours."]}}